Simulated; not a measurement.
{"formula": "SrCaRu", "space_group": "C2/m", "property": "one free layer's structure and bands, and the energy to peel it off the crystal", "method": {"name": "r²SCAN+rVV10", "program": "dft", "known_error": "Layers with moments or a Hubbard U are all but untested against measurement, and in our tests of r²SCAN+rVV10 on others its exfoliation energies lay within the wide scatter of measurements for three crystals and 35% under the one measurement for a fourth, and of gapless layers only graphene has been compared, whose work function it put 0.3 eV too low."}, "notes": ["The layer's values leave out spin–orbit coupling.", "r²SCAN can give a metal moments that the real one lacks, so the layer's may be false, and so may the bands that it has with them.", "The layer was relaxed with about 14 Å of vacuum between its images, keeping its symmetry, and wasn't tested for distortions or unstable vibrations. Its cell is converged to about 0.3% by its stress, with any steps made between relaxations in fixed cells.", "The space group and the ground state are the bulk crystal's, as are the sizes of the errors in the later notes, though their warnings about the method hold for the layer too."], "caution": "Some of these results are doubtful; see the notes after them.", "structure": {"free_layer": {"layer_group_in_its_standard_setting": "p2_1/m11", "cell": {"a": 4.351, "b": 6.099, "gamma": 90.0}, "columns": ["element", "x", "y", "height_Å"], "atoms": [["Sr", 0.25, 0.8906, -1.377], ["Sr", 0.75, 0.1094, 1.377], ["Ca", 0.75, 0.3965, -2.409], ["Ca", 0.25, 0.6035, 2.409], ["Ru", 0.25, 0.4294, -0.21], ["Ru", 0.75, 0.5706, 0.21]], "relaxed_in": "r²SCAN+rVV10"}, "bulk_crystal": {"cell": {"a": 15.949, "b": 4.244, "c": 6.131, "beta": 103.46}, "sites": [["Sr", "4i", 0.1551, 0, 0.3318], ["Ca", "4i", 0.4108, 0, 0.1963], ["Ru", "4i", 0.2386, 0, 0.9174]], "relaxed_in": "r²SCAN+rVV10", "starting_structure": "a calculated one from the Alexandria database"}}, "values": {"exfoliation_energy_meV_per_Å2": 53.8, "exfoliation_energy_meV_per_atom": 234, "layer_band_gap_eV": 0.0, "layer_states_at_fermi_level_per_eV_per_atom": 0.88, "layer_work_function_eV": 2.92, "layer_magnetic_order": "ferromagnetic", "layer_net_moment_μB_per_formula_unit": 0.17, "layer_thickness_between_outermost_nuclei_Å": 4.82, "layer_strain_when_freed_percent": {"least": -0.5, "greatest": 2.5}, "layer_spacing_in_the_crystal_Å": 7.76, "shortest_contact_between_layers_Å": 4.13}, "ground_state": {"method": "r²SCAN+rVV10", "program": "dft", "energy_above_hull_meV_per_atom": 107, "magnetic_order": "none"}, "notes_on_the_results": {"notes": ["Those differ slightly, which adds to the error of any difference between the runs, and can by itself fail a check.", "Unlike the crystal, the free layer has moments, from a start with parallel spins, which alone was tried.", "The shortest contact between the crystal's layers is Ca–Ca, which may be partly a chemical bond, unlike those in the van der Waals crystals of our tests."]}, "run_times": {"this_property": ["r²SCAN+rVV10 single point, 7 runs (6 atoms, 1,053 k-points): 25 to 34 s each on 16 vCPUs (AMD EPYC), summing to 3.5 min.", "r²SCAN+rVV10 single point (6 atoms, 117 k-points, cell with vacuum): 40 s on 4 vCPUs (AMD EPYC).", "r²SCAN+rVV10 single point, 4 runs (6 atoms, 117 k-points, spin-polarised, cell with vacuum): 54 s to 3.9 min each on 16 vCPUs (AMD EPYC), summing to 7.0 min.", "r²SCAN+rVV10 relaxation in a fixed cell, 11 runs (6 atoms, 117 k-points, spin-polarised, cell with vacuum): from 2.2 min (3 steps) to 6.0 min (4 steps) on 16 vCPUs (AMD EPYC), summing to 38 min.", "r²SCAN+rVV10 single point with band energies, 2 runs (6 atoms, 117 k-points, bands at 140 k-points, spin-polarised, cell with vacuum): 1.8 min each on 16 vCPUs (AMD EPYC).", "Together these used 14 vCPU-hours."]}}